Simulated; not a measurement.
{"formula": "Fe2Ni5Rh", "space_group": "Pbam", "property": "electric field gradients and quadrupole couplings", "method": {"name": "r²SCAN", "program": "our DFT code", "known_error": "In our tests on 74 crystals, none a known magnet or with a U, 83 quadrupole couplings lay typically 10% from the measured ones, but small ones can be far off, and in four salts with nearly degenerate d orbitals Fe's Mössbauer splittings were mostly 1.6 to 3 times too large."}, "notes": ["The gradients are for atoms at rest. Vzz is the tensor's principal value of largest size. A coupling is the size of eQVzz/h, for the isotope's tabulated quadrupole moment Q (Stone, IAEA, INDC(NDS)-0833, 2021). A site's number counts its element's sites in the structure's order.", "The gradients are those of the magnetic state, whose order, uneven filling of the orbitals or slight distortion can give a site a gradient or an asymmetry that the structure's symmetry forbids. Where it makes a site's atoms differ, the largest is given. An NQR line leaves out the hyperfine field of that order, which would split it.", "The remaining notes are on the crystal's structure and ground state.", "r²SCAN can give a metal moments that are too large, or that the real one lacks, and can choose the wrong order."], "caution": "Some of these results are doubtful; see the notes after them.", "values": {"sites": {"Fe": {"Vzz_1e21_V_per_m2": 1.43, "asymmetry": 0.04}, "Ni1": {"Vzz_1e21_V_per_m2": -2.28, "asymmetry": 0.26, "Vzz_axis": "at 60° to its shortest bond (to Ni)", "isotope": "61Ni", "quadrupole_coupling_size_MHz": 8.91, "highest_NQR_line_MHz": 4.51}, "Ni2": {"Vzz_1e21_V_per_m2": -2.01, "asymmetry": 0.39, "Vzz_axis": "at 48° to its shortest bond (to Fe)", "isotope": "61Ni", "quadrupole_coupling_size_MHz": 7.87, "highest_NQR_line_MHz": 4.03}, "Ni3": {"Vzz_1e21_V_per_m2": 1.51, "asymmetry": 0.52, "Vzz_axis": "at 81° to its shortest bond (to Fe)", "isotope": "61Ni", "quadrupole_coupling_size_MHz": 5.9, "highest_NQR_line_MHz": 3.08}, "Rh": {"Vzz_1e21_V_per_m2": -1.44, "asymmetry": 0.86}}}, "structure": {"cell": {"a": 5.073, "b": 10.128, "c": 3.54}, "sites": [["Fe", "4g", 0.2473, 0.1279, 0], ["Ni", "2b", 0, 0, 0.5], ["Ni", "4g", 0.2405, 0.8716, 0], ["Ni", "4h", 0.0066, 0.2478, 0.5], ["Rh", "2d", 0, 0.5, 0.5]], "relaxed_in": "r²SCAN", "starting_structure": "a calculated one from the Alexandria database"}, "ground_state": {"method": "r²SCAN", "program": "our DFT code", "energy_above_hull_meV_per_atom": 0, "magnetic_order": "ferromagnetic"}, "notes_on_the_results": {"notes": ["By Löwdin's projections, Ni1's d orbitals hold 8.79 electrons, and dxy + dx²−y² − (dxz + dyz)/2 − dz² is −0.03, with z along the axis of Vzz; Ni2's d orbitals hold 8.79 electrons, and dxy + dx²−y² − (dxz + dyz)/2 − dz² is −0.04, with z along the axis of Vzz; Ni3's d orbitals hold 8.80 electrons, and dxy + dx²−y² − (dxz + dyz)/2 − dz² is +0.05, with z along the axis of Vzz. These counts move charge from anions to cations, so they compare only between sites with like neighbours, and to about 0.03 electron. A positive imbalance makes Vzz more positive, but uneven p orbitals, which aren't counted, often outweigh it.", "The gradient at Ni1, Ni2 and Ni3 is less sure than the known error says. In our repeats of gradients over 0.3 × 10²¹ V/m² that passed our other checks, our DFT code's and VASP's sizes differed by over a quarter at 17 of 48 sites of Ni and 12 of 44 of Ir, against 4% of all others.", "At Fe and Rh, a coarser mesh of k-points may change the gradient by up to a quarter, or by 0.04 × 10²¹ V/m² where it is small.", "Where the asymmetry is near 1, Vzz's sign and axis say little.", "The remaining notes are on the crystal's structure and ground state.", "The ground state leaves out spin–orbit coupling, which is strong on Rh, and can change or remove the moments, and with them the order and any gap."]}, "run_times": {"this_property": ["Our DFT code, r²SCAN single point with electric field gradients, 2 runs (16 atoms, spin-polarised): 1.9 min (1,080 k-points) and 2.4 min (512 k-points) on 16 vCPUs.", "Our DFT code, r²SCAN single point (16 atoms, 512 k-points, spin-polarised): 1.7 min on 16 vCPUs (Intel Xeon).", "Together these used 95 vCPU-minutes."]}}